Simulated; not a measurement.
{"formula": "ZnP2O6", "space_group": "C2/c", "property": "surface energy and band edges", "of": {"face": "(1 0 0)", "termination": "half a plane of Zn, with O at 1.16 Å beneath it as cut"}, "method": {"name": "r²SCAN on a slab, with HSE06 for the band edges that are marked so", "program": "dft", "known_error": "In our tests on ten faces, ionisation energies were on average 0.4 eV off in HSE06 and 0.8 in r²SCAN, and up to 1.1 and 1.7 too low (MgO), and seven faces' affinities 0.3 and 0.4 eV off on average, and up to 0.9 and 1.2; the surface energy is untested."}, "notes": ["The band edges are the crystal's own, and leave out the face's states in the gap.", "The cut leaves half of one plane on each side, and a face that ends in a whole plane can have very different values.", "The cut breaks 13.6 Zn–O (2.01 to 2.22 Å) bonds per nm², for the two new faces together.", "The slab is bare and stoichiometric. A learned potential (PET-OMat) chose its cut and starting positions, from which r²SCAN relaxed it, with its middle held. A reconstruction may have been missed.", "The remaining notes are on the crystal's structure and ground state.", "The gap in r²SCAN is typically 20 to 30% too narrow, by our tests."], "values": {"surface_energy_J_per_m2": 0.85, "ionisation_energy_eV": 7.13, "electron_affinity_eV": 1.41, "ionisation_energy_hse06_eV": 8.06, "electron_affinity_hse06_eV": 0.97, "gap_at_face_eV": 4.54, "filled_surface_states_above_valence_top_eV": 0.27, "empty_surface_states_below_conduction_bottom_eV": 0.9, "tensile_surface_stress_averaged_over_directions_N_per_m": -0.6, "outer_atoms_move_out_from_slab_middle_A": {"Zn": -0.72}}, "structure": {"cell": {"a": 9.752, "b": 8.874, "c": 4.982, "beta": 108.44}, "sites": [["Zn", "4e", 0, 0.117, 0.25], ["P", "8f", 0.2132, 0.4101, 0.241], ["O", "8f", 0.125, 0.0734, 0.6578], ["O", "8f", 0.148, 0.494, 0.4584], ["O", "8f", 0.1495, 0.2571, 0.191]], "relaxed_in": "r²SCAN", "starting_structure": "a measured one from the Crystallography Open Database", "slab": {"atoms": 90, "thickness_A": 23.1, "surface_cell": {"a": 4.98, "b": 8.87, "gamma": 90.0}}}, "ground_state": {"method": "r²SCAN", "program": "dft", "energy_above_hull_meV_per_atom": 0, "magnetic_order": "none"}, "notes_on_the_results": {"notes": ["Another cut of this face gives 0.97 J/m²."]}, "run_times": {"this_property": ["The learned potential PET-OMat, first guess at the structure, which DFT may not use (18 atoms): 11 s on 4 vCPUs (AMD EPYC).", "The learned potential PET-OMat, screening and relaxations of candidate slabs, 3 runs (at most 128 atoms): from 1.9 min (1 face) to 6.3 min (13 faces) on 16 vCPUs, summing to 12 min.", "r²SCAN relaxation in a fixed cell, 10 runs (cell with vacuum): from 17 s (36 atoms, 12 k-points, 8 steps) to 65 s (90 atoms, 8 k-points, 7 steps) on 16 vCPUs (AMD EPYC), summing to 5.8 min.", "r²SCAN single point, 12 runs (cell with vacuum): from 12 s (36 atoms, 20 k-points) to 49 s (90 atoms, 15 k-points) on 16 vCPUs (AMD EPYC), summing to 4.5 min.", "r²SCAN single point, 6 runs: from 13 s (18 atoms, 80 k-points) to 34 s (54 atoms, 6 k-points, cell with vacuum) on 4 vCPUs (AMD EPYC), summing to 2.5 min.", "r²SCAN single point with band energies, 5 runs (cell with vacuum): from 56 s (54 atoms, 20 k-points, bands at 29 k-points) to 92 s (90 atoms, 15 k-points, bands at 22 k-points) on 16 vCPUs (AMD EPYC), summing to 5.5 min.", "r²SCAN single point with band energies, 2 runs (18 atoms, bands at 1 k-point): 8 s (30 k-points) and 9 s (45 k-points) on 4 vCPUs (AMD EPYC).", "HSE06 single point with band energies (18 atoms, 30 k-points, bands at 3 k-points): 19 s on 16 vCPUs (AMD EPYC).", "HSE06 single point, 5 runs (6 k-points, cell with vacuum): from 2.7 min (36 atoms) to 13 min (54 atoms) on 16 vCPUs (AMD EPYC), summing to 36 min.", "Together these used 17 vCPU-hours.", "These runs were for 5 cuts of its faces together."]}}